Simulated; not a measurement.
{"formula": "TaPt3", "space_group": "Pmmn", "property": "core-level shift in X-ray photoemission", "of": {"line": "Ta 4f", "reference": "tantalum, in space group 229"}, "method": {"name": "r²SCAN without spin–orbit coupling, with a core electron lifted to the Fermi level on one atom in a supercell of 32 atoms, and the valence electrons relaxed (ΔSCF). Our own script subtracts the reference crystal's result", "program": "VASP 6.6.1", "known_error": "In our tests on 43 lines of metals it missed the measured shifts by 0.3 eV on average, and Pd's and Pt's in intermetallics were about 0.6 too high."}, "notes": ["A positive shift is a higher binding energy than the reference's. The initial-state part is from the level's depth in the ground state, and the screening part is positive where the hole is screened less well than in the reference. Satellites, vibrations and surfaces are left out.", "The level's depth is from the crystal's own cell, and the screening part from two runs of the supercell with the same settings, with the hole and without. There the hole's atom is a species of its own, and the others may have softer PAW files.", "The reference was calculated at its measured structure."], "structure": {"origin_choice": 2, "cell": {"a": 4.584, "b": 5.563, "c": 4.892}, "sites": [["Ta", "2a", 0.25, 0.25, 0.1596], ["Pt", "2b", 0.25, 0.75, 0.158], ["Pt", "4e", 0.25, -0.0001, 0.6658]], "relaxed_in": "r²SCAN", "starting_structure": "a measured one from the Crystallography Open Database"}, "values": {"binding_energy_from_the_fermi_level_eV": 23.67, "binding_energy_shift_eV": 2.07, "initial_state_part_eV": 2.02, "screening_part_eV": 0.04, "counted_from": "the Fermi level", "reference_counted_from": "the Fermi level"}, "ground_state": {"method": "r²SCAN", "program": "our DFT code", "energy_above_hull_meV_per_atom": 0, "magnetic_order": "none"}, "run_times": {"this_property": ["VASP, r²SCAN ground state with its core levels, 2 runs: 19 s (1 atom, 23×23×23 k-mesh) and 2.1 min (8 atoms, 720 k-points) on 16 vCPUs.", "VASP, r²SCAN ΔSCF core-level binding energy from a ground state and a core-hole run, 2 runs: 5.0 min (27 atoms, 4×4×4 k-mesh) and 9.8 min (32 atoms, 72 k-points) on 16 vCPUs (Intel Xeon).", "Together these used 4.6 vCPU-hours.", "Its runs, timed or not, include those on its reference."]}}